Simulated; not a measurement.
{"formula": "Al(OH)2Cl·2H2O", "space_group": "C2/c", "property": "large polarons", "method": {"name": "r²SCAN+rVV10, by Fröhlich's model and Feynman's solution of it, from the band masses, the Born charges and the vibrations at Γ, with the response to a field in r²SCAN", "program": "dft", "known_error": "In our tests on six simple semiconductors and halides, the electrons' coupling lay within 20% of the value that follows from measurements in five (listed by Devreese, arXiv:cond-mat/0004497) and was half of it in CuCl (whose measured phonon we took from memory), and holes, edges of d or f bands and compounds of Pb, Bi or Po weren't tested."}, "notes": ["Masses are in electron masses, at the polar phonons' energy from each band edge, and α is the Fröhlich coupling. The model leaves out short-range forces, which can trap a carrier whatever its α.", "Here k is in the reciprocal vectors of the cell that is given.", "The remaining notes are on the crystal's structure and ground state.", "The gap in r²SCAN+rVV10 is typically 20 to 30% too narrow, by our tests."], "caution": "Some of these results are doubtful; see the notes after them.", "structure": {"cell": {"a": 8.731, "b": 13.146, "c": 5.123, "beta": 124.44}, "sites": [["Al", "4e", 0, 0.0506, 0.25], ["O", "8f", 0.1399, 0.0399, 0.6851], ["O", "8f", 0.1503, 0.1642, 0.2705], ["H", "8f", 0.0906, 0.2166, 0.1055], ["H", "8f", 0.2492, 0.0769, 0.8429], ["H", "8f", 0.268, 0.1502, 0.2961], ["Cl", "4e", 0, 0.6648, 0.25]], "relaxed_in": "r²SCAN+rVV10", "starting_structure": "a measured one from the Crystallography Open Database"}, "values": {"electron_frohlich_coupling": 2.53, "electron_polaron_binding_meV": 163, "electron_polaron_mass_m_e": 0.82, "hole_frohlich_coupling": null, "hole_polaron_binding_meV": null, "hole_polaron_mass_m_e": null, "mean_longitudinal_polar_phonon_meV": 62}, "ground_state": {"method": "r²SCAN+rVV10", "program": "dft", "energy_above_hull_meV_per_atom": 8, "magnetic_order": "none"}, "notes_on_the_results": {"notes": ["ε∞ is 2.31 and ε₀ is 4.82, and 1/ε∞ − 1/ε₀, as a mean over directions, is 0.226. The longitudinal polar modes that screen most lie between 23 and 122 meV. One mean stands for them only roughly.", "Electrons, at Γ: the conductivity mass is 0.49, and α uses ⟨√m⟩² = 0.49. Summed over the polar modes, α is 2.53, and with a mean phonon of 62 meV the length √(ħ/2mω) is 11.2 Å. The polaron is bound by 163 meV, and its mass is 0.82.", "Holes, at the zone-boundary point k = (0.5, 0.5, −0.5): the conductivity mass is 16, and α uses ⟨√m⟩² = 15. Summed over the polar modes, α is 13.81, and with a mean phonon of 62 meV the length √(ħ/2mω) is 2.0 Å. The polaron is bound by 1440 meV, and its mass is 16000. With the band's anisotropy, the coupling adds to the polaron's mass, to first order, as α = 19.44 would in a round band. By direction and band, the masses run from about 3.9 to 180 or more, so one mass stands for them only roughly. The polaron's binding and mass are unsure, since so strongly coupled a carrier may well trap itself and hop, which a large polaron's model doesn't describe. Many carriers would lie further from the edge than the band was followed, so the conductivity mass and the polaron's mass are rough. None of these numbers for the holes counts as a value, since in some directions their band turns back short of the energy at which its mass is fitted, so that the fitted masses jump from one direction to the next, and since in r²SCAN+rVV10 another valley at a point near k = (0.03, 0, −0.12), or a flat stretch of the band, lies within 0.05 eV of their edge, and the model leaves that out.", "Each band within 0.12 eV of an edge is calculated out to 0.4 Å⁻¹ from it, and interpolated smoothly between the calculated directions. The conductivity mass is from the carriers' mean squared speed in those bands, by Boltzmann's weights. Their kT is set to two fifths of the phonons' energy, so that a parabolic band's current would be carried at that energy.", "For the coupling and the range of masses, a band is taken as a parabola in each direction, which understates α and the polaron's mass where it flattens further out. Where it doesn't reach the phonons' energy, the parabola is fitted where it comes nearest to that, and is rough. In the coupling, a split-off band counts by its Boltzmann factor at 300 K, or is left out if it's over 0.04 eV away and flat in some direction. A polaron's mass is the conductivity mass times the factor that Feynman's whole solution gives for the ellipsoid that best fits its band.", "The lowest vibration at Γ, at 11 cm⁻¹, is too near zero to tell whether the crystal would distort."]}, "run_times": {"this_property": ["r²SCAN+rVV10 finite-difference Γ-point phonons with their ground state (24 atoms, 45 k-points): 77 s on 16 vCPUs (AMD EPYC).", "r²SCAN DFPT permittivity and Born charges with their ground state (24 atoms, 45 k-points, further k-points of its own for the field's response): 12 s on 16 vCPUs (AMD EPYC).", "r²SCAN+rVV10 single point with band energies, 4 runs (24 atoms, 45 k-points): from 6 s (bands at 15 k-points) to 9 s (bands at 189 k-points) on 16 vCPUs (AMD EPYC), summing to 29 s.", "r²SCAN+rVV10 single point with band energies (24 atoms, 45 k-points, bands at 1 k-point): 9 s on 4 vCPUs (AMD EPYC).", "Together these used 32 vCPU-minutes."]}}